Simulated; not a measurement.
{"formula": "Ca3Mn2Si4O14", "space_group": "C2/c", "property": "lattice thermal conductivity", "of": {"temperature_K": 600}, "method": {"name": "the phonons' Boltzmann equation with three-phonon, four-phonon and isotope scattering but none by spins, and wave-like tunnelling between branches, on forces from r²SCAN+U", "program": "The DFT code, phono3py 4.13 and FourPhonon 1.3, with our own scripts for the force constants", "known_error": "In our test of r²SCAN near 300 K on 7 crystals with such strongly damped phonons, it was typically a factor of 1.4 from the measured value, and mostly too low. None of those was a metal or a magnet, or held hydrogen."}, "notes": ["The conductivity is a mean over directions, for the perfect lattice as it is at 0 K, whether or not that survives to this temperature.", "The force constants were fitted to the forces in 70 randomly displaced supercells, with Born charges found by perturbation theory with PBEsol+U, on the crystal as relaxed in that, with a U of 3.9 eV on Mn.", "The forces are those of the ferromagnetic state that was calculated, at 0 K. Heat that the spins carry is left out, and so is their scattering of phonons. That scattering would lower the lattice's part, above all where the spins are disordered. In our test at 300 K, MnF₂, MnO and MnTe, and NiO and Fe₂O₃ with a U, came out at 0.7 to 1.4 times their measured conductivities, but Cr₂O₃ at 3.4 times.", "The strongest bonds set the cubic forces' share, which says little of a loosely held atom.", "The carriers' medians are weighted by the heat that each mode carries, and that of the free path needn't be the product of the other two. These medians follow whichever modes still carry the heat, so more scattering can raise them.", "Branches are counted from the lowest at each wavevector.", "The phonons' mesh has 90 wavevectors, and a listed mode's share of the heat is that of all its equivalent wavevectors together. The modes nearest Γ also stand for the longer waves that the mesh misses, so their shares, and those of the lowest frequencies, depend on the mesh. The four-phonon rates are sampled at random, so the lifetime and share of a mode that is scattered mostly that way can be far off.", "Tunnelling between branches is in the conductivity, and is left out of the shares of the heat and of the medians.", "An element's sites are numbered in the order in which the structure lists them.", "The heat capacity and the diffusivity too are the vibrations' alone.", "Wavevectors q are in the reciprocal axes of the conventional cell.", "The remaining notes are on the crystal's structure and ground state.", "The measured crystal that matches it was made under high pressure, and may be only metastable at normal pressure.", "In our tests on oxides, the gap in r²SCAN with a U missed measured ones by 0.5 eV on average, and was about as often too wide as too narrow.", "r²SCAN+U can choose the wrong magnetic order, or give one to a crystal that really has none."], "caution": "Some of these results are doubtful; see the notes after them.", "structure": {"cell": {"a": 16.909, "b": 7.645, "c": 10.04, "beta": 123.01}, "sites": [["Ca", "4e", 0, 0.342, 0.25], ["Ca", "8f", 0.1971, 0.0331, 0.459], ["Mn", "4a", 0, 0, 0], ["Mn", "4e", 0, 0.7859, 0.25], ["Si", "8f", 0.1265, 0.3414, 0.6452], ["Si", "8f", 0.1774, 0.2878, 0.1577], ["O", "8f", 0.0519, 0.4045, 0.6873], ["O", "8f", 0.0659, 0.0385, 0.7177], ["O", "8f", 0.0873, 0.2088, 0.4974], ["O", "8f", 0.1028, 0.1608, 0.0175], ["O", "8f", 0.1666, 0.4903, 0.0924], ["O", "8f", 0.1821, 0.289, 0.321], ["O", "8f", 0.2207, 0.2739, 0.8156]], "relaxed_in": "r²SCAN+U (U = 1.7 eV on Mn)", "starting_structure": "a measured one from the Crystallography Open Database"}, "values": {"conductivity_W_per_m_K": 1.5, "conductivity_by_axis_W_per_m_K": {"a": 1.5, "b": 1.7, "c": 1.2}, "principal_conductivities_W_per_m_K": [1.2, 1.6, 1.7], "isotopically_pure_conductivity_W_per_m_K": 1.5, "conductivity_in_100_nm_grains_W_per_m_K": 1.5, "conductivity_by_axis_within_one_100_nm_grain_W_per_m_K": {"a": 1.5, "b": 1.6, "c": 1.2}, "frequency_below_which_heat_is_carried_in_100_nm_grains_cm-1": {"50%": 101, "90%": 532}, "percent_of_heat_by_the_lowest_three_branches_in_100_nm_grains": 46, "lattice_thermal_diffusivity_mm2_per_s": 0.49, "isochoric_heat_capacity_MJ_per_m3_K": 3.1, "heat_carriers": {"median_free_path_nm": 1.5, "median_speed_km_per_s": 2.3, "median_lifetime_ps": 0.69, "percent_of_heat_capacity_that_carries_half_the_heat": 1.2}, "frequency_below_which_heat_is_carried_cm-1": {"50%": 89, "90%": 518}, "percent_of_heat_by_frequency_cm-1": {"0 to 100": 52, "100 to 200": 19, "200 to 300": 10, "300 to 400": 5, "400 to 500": 3, "500 to 600": 3, "600 to 700": 2, "700 to 800": 0, "800 to 900": 0, "900 to 1000": 2, "over 1000": 3}, "percent_of_heat_by_branch": {"1": 13, "2": 20, "3": 15, "4": 2, "5": 2, "6": 1, "7 to 138": 47}, "modes_that_carry_the_most_heat": [{"branch": 3, "at": "q = (0, 1/5, 0)", "equivalent_wavevectors": 2, "frequency_cm-1": 57, "speed_km_per_s": 5.5, "lifetime_ps": 2.8, "percent_of_heat": 4.6}, {"branch": 3, "at": "q = (1/3, 0, 0)", "equivalent_wavevectors": 2, "frequency_cm-1": 55, "speed_km_per_s": 6.8, "lifetime_ps": 2.1, "percent_of_heat": 4.5}, {"branch": 2, "at": "q = (0, 1/5, 0)", "equivalent_wavevectors": 2, "frequency_cm-1": 31, "speed_km_per_s": 3.5, "lifetime_ps": 5.0, "percent_of_heat": 3.4}, {"branch": 2, "at": "q = (1/3, 0, 0)", "equivalent_wavevectors": 2, "frequency_cm-1": 30, "speed_km_per_s": 3.8, "lifetime_ps": 4.1, "percent_of_heat": 2.7}, {"branch": 2, "at": "q = (1/3, 0, −1/3)", "equivalent_wavevectors": 2, "frequency_cm-1": 42, "speed_km_per_s": 3.5, "lifetime_ps": 2.7, "percent_of_heat": 2.5}, {"branch": 3, "at": "q = (1/3, 1/5, 0)", "equivalent_wavevectors": 4, "frequency_cm-1": 76, "speed_km_per_s": 5.0, "lifetime_ps": 1.1, "percent_of_heat": 2.5}, {"branch": 2, "at": "q = (0, 0, 1/3)", "equivalent_wavevectors": 2, "frequency_cm-1": 55, "speed_km_per_s": 3.7, "lifetime_ps": 3.1, "percent_of_heat": 2.5}, {"branch": 2, "at": "q = (0, 1/5, 1/3)", "equivalent_wavevectors": 4, "frequency_cm-1": 63, "speed_km_per_s": 3.6, "lifetime_ps": 1.9, "percent_of_heat": 2.4}], "heat_capacity_weighted_anharmonic_linewidth_percent_of_frequency": 5.7, "cubic_forces_at_classical_thermal_displacements_percent_of_harmonic": 20, "four_phonon_percent_of_heat_carrying_phonons_scattering": 27, "tunnelling_percent_of_conductivity": 65}, "ground_state": {"method": "r²SCAN+U", "program": "dft", "energy_above_hull_meV_per_atom": 7, "magnetic_order": "ferromagnetic", "kind_of_order_is_decided_in_this_method": false}, "notes_on_the_results": {"notes": ["The direction of the lowest principal value lies 3° from c.", "The conductivity would be 22% higher without four-phonon scattering, and unchanged in the relaxation-time approximation.", "Our own correction for the longest sound waves, which phono3py's mesh samples poorly, gives 5% of the conductivity.", "The grains' walls are taken to scatter every phonon. The conductivity in grains includes 0.98 W/(m K) of tunnelling, which was calculated again with the walls' scattering added to the modes' widths. The values by axis within one grain include tunnelling.", "Tunnelling isn't calculated again for the mean values without four-phonon scattering and with one isotope of each element, but is held at 0.98 W/(m K).", "By the fitted force constants, the lowest optical mode at Γ is 75 cm⁻¹, with 68% of its kinetic energy on Ca (63% on Ca1) and 24% on O; and the lowest mode of the waves that double the cell, at q = (0, 0, 1/2), is 50 cm⁻¹, with 40% of its kinetic energy on O, 29% on Ca (16% on Ca1 and 14% on Ca2), 18% on Si (10% on Si1) and 13% on Mn. A mode can be low because its atoms are heavy, so these shares needn't show which atom is held most loosely.", "At 600 K its phonons are strongly damped. Heat then also shifts their frequencies, which is left out, and can change the value by a third or more.", "A separate calculation of its harmonic spectrum, by frozen waves, found no imaginary mode at its own wavevectors.", "The remaining notes are on the crystal's structure and ground state.", "The magnetic order is undecided, since the lowest states are too close to rank with confidence."]}, "run_times": {"this_property": ["Drawing of randomly displaced supercells: 7 s on 4 vCPUs (AMD EPYC).", "r²SCAN+U single point, 74 runs (spin-polarised): from 26 s (138 atoms, 2 k-points) to 2.7 min (230 atoms, 4 k-points) on 16 vCPUs (AMD EPYC), summing to 80 min.", "PBEsol+U single point, 3 runs (46 atoms, spin-polarised): from 14 s (24 k-points) to 30 s (72 k-points) on 16 vCPUs (AMD EPYC), summing to 60 s.", "PBEsol+U search for the lowest filling of the orbitals (46 atoms, 9 k-points, spin-polarised, light settings): 55 s on 4 vCPUs (AMD EPYC).", "PBEsol+U relaxation (46 atoms, 24 k-points, spin-polarised, 7 steps): 27 s on 16 vCPUs (AMD EPYC).", "PBEsol+U single point with band energies, 2 runs (46 atoms, 72 k-points, spin-polarised): 27 s (bands at 27 k-points) and 64 s (bands at 47 k-points) on 16 vCPUs (AMD EPYC).", "PBEsol+U DFPT permittivity and Born charges with their ground state (46 atoms, 36 k-points, further k-points of its own for the field's response, spin-polarised): 3.2 min on 16 vCPUs (AMD EPYC).", "phono3py and FourPhonon, phonon Boltzmann transport with three-phonon scattering and randomly sampled four-phonon processes, after a fit of force constants to given forces (46 atoms, 90 three-phonon q-points): 26 min on 16 vCPUs (AMD EPYC).", "Together these used 30 vCPU-hours."]}}